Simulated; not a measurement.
{"formula": "Cd4BeTe5", "space_group": "I-4", "property": "surface energy and band edges", "of": {"face": "(1 0 1)", "terminations": ["Te, with Be at 0.20 Å beneath it as cut", "Cd, with Te at 0.22 Å beneath it as cut"]}, "method": {"name": "r²SCAN+rVV10 on a slab", "program": "dft"}, "notes": ["The cut breaks 6.8 Cd–Te (2.81 to 2.83 Å) and 1.7 Be–Te (2.46 Å) bonds per nm², for the two new faces together.", "The slab's two sides differ, so its energy and stress are their means, and any pair of numbers is in the order of the terminations.", "The slab is bare and stoichiometric. A learned potential (PET-OMat) chose its cut.", "The values leave out spin–orbit coupling.", "The remaining notes are on the crystal's structure and ground state.", "The gap in r²SCAN+rVV10 is typically 20 to 30% too narrow, by our tests.", "With spin–orbit coupling a gap in r²SCAN+rVV10 is usually too narrow, so it needn't be nearer the real one than the gap without."], "caution": "Some of these results are doubtful; see the notes after them.", "structure": {"cell": {"a": 9.977, "c": 6.362}, "sites": [["Cd", "8g", 0.1027, 0.2914, 0.4993], ["Be", "2a", 0, 0, 0], ["Te", "2c", 0, 0.5, 0.25], ["Te", "8g", 0.0872, 0.817, 0.7801]], "relaxed_in": "r²SCAN+rVV10", "starting_structure": "a calculated one, made by putting other elements into a structure from the Materials Project or the Crystallography Open Database and relaxing it with the learned potential PET-OMat", "slab": {"atoms": 40, "thickness_A": 21.5, "surface_cell": {"a": 7.74, "b": 7.74, "gamma": 80.3}}}, "values": {"mean_surface_energy_J_per_m2": null, "ionisation_energy_eV": null, "electron_affinity_eV": null}, "ground_state": {"method": "r²SCAN+rVV10", "program": "dft", "energy_above_hull_meV_per_atom": 11, "magnetic_order": "none"}, "notes_on_the_results": {"notes": ["As cut, the slab has an electric field inside, from a polar cut or from charge that passes between its sides, and it wasn't relaxed. Another termination of this face needn't have one. Such a field tilts a slab's levels, and makes its energy depend on its thickness. So its figures are unreliable, and none is given as a value."], "on_the_method": {"known_error": "None applies, since it gives no value."}}, "run_times": {"this_property": ["The learned potential PET-OMat, first guess at the structure, which DFT may not use (10 atoms): 9 s on 4 vCPUs (Intel Xeon).", "The learned potential PET-OMat, screening and relaxations of candidate slabs, 4 runs (at most 128 atoms): from 57 s (1 face) to 5.7 min (15 faces) on 16 vCPUs, summing to 8.9 min.", "r²SCAN+rVV10 relaxation in a fixed cell (50 atoms, 3 k-points, cell with vacuum, 4 steps): 3.7 min on 4 vCPUs (Intel Xeon Platinum 8259CL).", "r²SCAN+rVV10 relaxation in a fixed cell, 5 runs (cell with vacuum): from 63 s (50 atoms, 3 k-points, 4 steps) to 2.5 min (80 atoms, 3 k-points, 5 steps) on 16 vCPUs, summing to 9.4 min.", "r²SCAN+rVV10 single point, 13 runs: from 23 s (50 atoms, 2 k-points, cell with vacuum) to 3.1 min (40 atoms, 49 k-points, cell with vacuum) on 16 vCPUs, summing to 19 min.", "r²SCAN+rVV10 single point, 5 runs: from 19 s (10 atoms, 45 k-points) to 46 s (20 atoms, 32 k-points) on 4 vCPUs, summing to 2.7 min.", "r²SCAN+rVV10 single point (80 atoms, 4 k-points, cell with vacuum): 5 s on one H100 GPU.", "r²SCAN+rVV10 single point with band energies, 3 runs (cell with vacuum): from 4.8 min (80 atoms, 4 k-points, bands at 10 k-points) to 5.9 min (60 atoms, 8 k-points, bands at 14 k-points) on 16 vCPUs (AMD EPYC), summing to 16 min.", "r²SCAN+rVV10 single point with band energies (10 atoms, 45 k-points, bands at 1 k-point): 11 s on 4 vCPUs (Intel Xeon Platinum 8488C).", "HSE06 single point (10 atoms, 45 k-points): 16 s on 16 vCPUs (AMD EPYC).", "HSE06 single point (50 atoms, 2 k-points, cell with vacuum): 56 min on 32 vCPUs (AMD EPYC).", "HSE06 single point, 2 runs (2 k-points, cell with vacuum): 12 min (40 atoms) and 31 min (50 atoms) on 16 vCPUs (AMD EPYC).", "Together these used 56 vCPU-hours and 5 s of an H100.", "These runs were for 5 cuts of its faces together."]}}